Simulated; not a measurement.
{"formula": "CuMg2GaS4", "space_group": "I-42m", "property": "Seebeck coefficient against doping and temperature", "of": {"carriers": "electrons"}, "method": {"name": "Boltzmann equation at a constant relaxation time, on r²SCAN's bands with spin–orbit coupling", "program": "The DFT code and BoltzTraP2 26.3.1"}, "notes": ["BoltzTraP2 interpolated the bands from 107 k-points that symmetry leaves distinct, and misses further points near the edges by about 3 meV.", "Each mass is that of one parabolic band with as many electrons and the same conductivity or Seebeck coefficient.", "The values without an axis are for grains of all orientations side by side.", "While one sign of carrier conducts, the coefficient depends on how the relaxation time changes with energy, and not on its length. The second set of values has scattering in proportion to the density of states, which in doped crystals missed measurements by more, nearly always falling short, and sometimes had the wrong sign.", "Doping only moves the Fermi level in the static crystal's bands, which is crude at 10²¹ per cm³. Phonon drag and polarons are left out, and whether the crystal can be so doped or so heated isn't calculated.", "The remaining notes are on the crystal's structure and ground state.", "r²SCAN puts Cu's and Ag's filled d levels too high, so such a compound's gap is typically 0.6 to 1.1 eV too narrow, and can close."], "caution": "Some of these results are doubtful; see the notes after them.", "structure": {"cell": {"a": 5.494, "c": 10.919}, "sites": [["Cu", "2a", 0, 0, 0], ["Mg", "4d", 0, 0.5, 0.25], ["Ga", "2b", 0, 0, 0.5], ["S", "8i", 0.2464, 0.2464, 0.384]], "relaxed_in": "r²SCAN", "starting_structure": "a calculated one, made by putting other elements into a structure from the Materials Project or the Crystallography Open Database and relaxing it with the learned potential PET-OMat"}, "values": {"net_doping_per_cm3": [1e+18, 1e+19, 1e+20, 1e+21], "seebeck_coefficient_microvolt_per_K": {"300 K": [-315, -138, -38, null], "600 K": [-408, -218, -81, null], "900 K": [-471, -278, -129, null]}, "seebeck_coefficient_with_scattering_by_density_of_states_microvolt_per_K": {"300 K": [-263, -96, -13, null], "600 K": [-351, -164, -26, null], "900 K": [-402, -210, -47, null]}, "seebeck_coefficient_by_axis_microvolt_per_K": {"a": {"300 K": [-315, -138, -38, null], "600 K": [-407, -218, -81, null], "900 K": [-472, -280, -133, null]}, "c": {"300 K": [-316, -138, -38, null], "600 K": [-408, -218, -79, null], "900 K": [-469, -276, -120, null]}}, "conductivity_over_relaxation_time_1e18_per_ohm_m_s": {"300 K": [0.11, 1.0, 8.3, null], "600 K": [0.1, 0.97, 8.0, null], "900 K": [0.091, 0.89, 7.4, null]}, "conductivity_over_relaxation_time_by_axis_1e18_per_ohm_m_s": {"a": {"300 K": [0.11, 1.1, 8.5, null], "600 K": [0.1, 1.0, 8.2, null], "900 K": [0.093, 0.91, 7.7, null]}, "c": {"300 K": [0.1, 0.98, 7.9, null], "600 K": [0.094, 0.92, 7.6, null], "900 K": [0.085, 0.83, 6.9, null]}}, "fermi_level_above_the_conduction_band_bottom_eV": {"300 K": [-0.03, 0.06, 0.27, null], "600 K": [-0.11, 0.02, 0.26, null], "900 K": [-0.23, -0.04, 0.23, null]}, "conductivity_mass_in_electron_masses": {"300 K": [0.26, 0.27, 0.34, null], "600 K": [0.28, 0.29, 0.35, null], "900 K": [0.31, 0.32, 0.38, null]}, "seebeck_mass_in_electron_masses": {"300 K": [0.25, 0.25, 0.27, null], "600 K": [0.26, 0.26, 0.3, null], "900 K": [0.28, 0.29, 0.35, null]}, "highest_power_factor_over_relaxation_time_1e10_W_per_m_K2_s": {"300 K": 3.2, "600 K": 11, "900 K": 24}, "doping_at_that_power_factor_per_cm3": {"300 K": 4e+20, "600 K": 4e+20, "900 K": 5e+20}, "seebeck_coefficient_at_that_power_factor_microvolt_per_K": {"300 K": -38, "600 K": -68, "900 K": -94}, "with_a_coefficient_of_at_least_100_microvolt_per_K": {"highest_power_factor_over_relaxation_time_1e10_W_per_m_K2_s": {"300 K": 2.0, "600 K": 5.4, "900 K": 21}, "doping_at_that_power_factor_per_cm3": {"300 K": 1e+19, "600 K": 3e+19, "900 K": 4e+20}, "seebeck_coefficient_at_that_power_factor_microvolt_per_K": {"300 K": -133, "600 K": -132, "900 K": -100}}, "gap_of_these_bands_eV": 2.04}, "ground_state": {"method": "r²SCAN", "program": "dft", "energy_above_hull_meV_per_atom": 38, "magnetic_order": "none"}, "notes_on_the_results": {"notes": ["The bands have a gap of 2.04 eV, against a gap of 2.06 eV without spin–orbit coupling.", "Within 0.3 eV of their bottom, the conduction bands have minima at Γ (one valley).", "A null Seebeck coefficient at one doping is where the Fermi level would lie over 0.5 eV beyond the gap, which wasn't calculated.", "The highest power factor is sought among the dopings of 10¹⁷ to 10²¹ per cm³ that give the coefficient the carriers' own sign, and leave the Fermi level within 0.5 eV of the gap. At 300, 600 and 900 K it is still rising at one of those limits. At 300, 600 and 900 K its coefficient is under 100 μV/K in size, so the carriers' own conduction of heat would leave a poor thermoelectric."], "on_the_method": {"known_error": "In our only tests with gaps over 1 eV in r²SCAN, on three oxides and TiCoSb, whose gaps reach 2.2 eV, it fell short of all 14 measured coefficients, typically by a third."}}, "run_times": {"this_property": ["r²SCAN+SOC single point with band energies, 3 runs (8 atoms, 75 k-points): from 13 s (bands at 32 k-points) to 18 s (bands at 73 k-points) on 16 vCPUs (AMD EPYC), summing to 45 s.", "BoltzTraP2, band interpolation and Boltzmann transport (8 atoms, 16 bands, 107 irreducible k-points): 10 s on 4 vCPUs (AMD EPYC).", "BoltzTraP2, band interpolation and search for valleys (8 atoms, 16 bands, 107 irreducible k-points): 4 s on 4 vCPUs (AMD EPYC).", "Together these used 13 vCPU-minutes."]}}